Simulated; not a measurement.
{"formula": "KTlCdBr4", "space_group": "P2_1/m", "property": "relaxed structure and formation energy", "method": {"name": "r²SCAN+rVV10", "program": "our DFT code"}, "notes": ["A learned potential took the relaxation's first steps, and DFT finished it. No distortion of lower symmetry was looked for, except any that an order of spins or orbitals brings, so the crystal may be unstable against one.", "The values with spin–orbit coupling rest on a further run, with no atom moved. All the others leave it out. In our tests on six compounds, our DFT code and VASP differed by 0.01 eV per atom on average in the coupling's effect on the formation energy.", "The hull is built from a list of measured and predicted phases of these elements, in the same method. Most of those were relaxed by a learned potential and then loosely by DFT, which in a few left the potential's cell as it was.", "Without spin–orbit coupling, which lowers free atoms of Tl, Pb, Bi and Po, the cohesive energy is too high.", "A label such as Br1 counts that element's sites, in the structure's order.", "The formation energy is relative to bcc K, hcp Tl, hcp Cd and solid Br₂.", "Our list of phases has no other structure of this formula, so none was compared.", "Without spin–orbit coupling, the gap in r²SCAN+rVV10 of a halide of Tl or Pb is typically about 10% too narrow.", "With spin–orbit coupling a gap in r²SCAN+rVV10 is usually too narrow, so it needn't be nearer the real one than the gap without."], "structure": {"cell": {"a": 7.574, "b": 7.421, "c": 8.86, "beta": 107.71}, "sites": [["K", "2e", 0.23, 0.25, 0.0627], ["Tl", "2e", 0.2432, 0.25, 0.5582], ["Cd", "2e", 0.7662, 0.25, 0.1969], ["Br", "2e", 0.5686, 0.25, 0.9012], ["Br", "2e", 0.5779, 0.25, 0.3947], ["Br", "4f", -0.0089, 0.0115, 0.747]], "relaxed_in": "r²SCAN+rVV10", "before_relaxation": {"source": "a calculated one from the Alexandria database", "space_group": "P2_1/m", "cell": {"a": 7.831, "b": 7.729, "c": 9.116, "beta": 107.68}, "sites": [["K", "2e", 0.2217, 0.25, 0.0609], ["Tl", "2e", 0.2458, 0.25, 0.5602], ["Cd", "2e", 0.756, 0.25, 0.1947], ["Br", "2e", 0.5592, 0.25, 0.9053], ["Br", "2e", 0.5633, 0.25, 0.3831], ["Br", "4f", 0.0068, 0.0059, 0.7471]]}}, "values": {"formation_energy_eV_per_atom": -1.253, "energy_above_hull_meV_per_atom": 53, "cohesive_energy_eV_per_atom": 2.76, "band_gap_eV": 3.83, "gap_is_direct": false, "least_direct_gap_eV": 3.93, "density_g_per_cm3": 4.73, "volume_Å3_per_atom": 33.89, "magnetic_order": "none", "formation_energy_with_spin_orbit_eV_per_atom": -1.225, "band_gap_with_spin_orbit_eV": 3.65, "least_direct_gap_with_spin_orbit_eV": 3.69, "dimensions_of_bonding": 3, "is_polar": false, "nearest_neighbours_Å": {"Cd–Br": 2.57, "Tl–Br": 3.28, "K–Br": 3.3}, "neighbours": {"K": "8 Br (2 at 3.30, 4 at 3.34 and 2 at 3.99 Å) and 1 Cd at 3.87 Å [1 more Br at 4.77 Å]", "Tl": "8 Br (6 at 3.28 to 3.39 and 2 at 3.93 Å)", "Cd": "4 Br (1 at 2.57, 1 at 2.59 and 2 at 2.61 Å) [CdBr₄ tetrahedron, angles 96 to 115°]", "Br1": "1 Cd at 2.59 Å, 1 Tl at 3.28 Å and 3 K (1 at 3.30 and 2 at 3.99 Å)", "Br2": "1 Cd at 2.57 Å, 3 Tl (1 at 3.28 and 2 at 3.93 Å) and 1 K at 3.30 Å", "Br3": "1 Cd at 2.61 Å, 2 K at 3.34 Å and 2 Tl at 3.36 and 3.39 Å"}, "lowest_mixture_of_other_formulas": [{"formula": "KCdBr3", "space_group": "Pnma", "share_of_atoms": 0.476, "formation_energy_eV_per_atom": -1.446, "structure_is_by_analogy": true}, {"formula": "Tl4CdBr6", "space_group": "P4/mnc", "share_of_atoms": 0.393, "formation_energy_eV_per_atom": -0.993, "structure_is_by_analogy": true}, {"formula": "K4CdBr6", "space_group": "R-3c", "share_of_atoms": 0.131, "formation_energy_eV_per_atom": -1.738, "structure_is_by_analogy": true}], "energy_above_that_mixture_meV_per_atom": 53}, "notes_on_the_results": {"notes": ["Through its 8 Br, Tl shares edges with 4 Tl and 3 Cd, and corners with 2 Tl and 2 Cd. Through its 4 Br, Cd shares edges with 3 Tl, and corners with 2 Tl. That count leaves out K.", "No moments survive from a start with parallel spins.", "The band gap is indirect, from a point near k = (0, 0.33, 0.5) to the zone-boundary point k = (0, 0, 0.5). At their nearest, the two edges' k-points lie 0.28 Å⁻¹ apart. The least direct gap lies at the zone-boundary point k = (0, 0, 0.5). Here k is in the reciprocal axes of the conventional cell."], "on_the_method": {"known_error": "On compounds with a large volume per atom in our tests, it missed measured formation enthalpies by 0.06 eV per atom and volumes by 1.7% on average. Its competing phases and elements may have used any of our builds. Put on one zero, their energies agreed within 0.13 meV per atom in nine of ten, but about one magnetic run in fifty ended in another state."}}, "run_times": {"relaxation_and_ground_state": ["The learned potential PET-MAD, first guess at the structure, which DFT may not use (14 atoms): 15 s on 4 vCPUs (AMD EPYC).", "Our DFT code, r²SCAN+rVV10 single point (14 atoms, 3×3×3 k-mesh, spin-polarised): 5 s on 16 vCPUs (AMD EPYC).", "Our DFT code, r²SCAN+rVV10 single point (14 atoms, 18 k-points): 14 s on 4 vCPUs (Intel Xeon).", "Our DFT code, r²SCAN+rVV10 relaxation, 2 runs (14 atoms): 16 s (3×3×3 k-mesh, 8 steps) and 17 s (90 k-points, 2 steps) on 16 vCPUs (Intel Xeon).", "Our DFT code, r²SCAN+rVV10 single point with band energies, 3 runs (14 atoms, 3×3×3 k-mesh): from 7 s (bands at 75 k-points) to 15 s (bands at 33 k-points) on 16 vCPUs, summing to 34 s.", "Our DFT code, r²SCAN+rVV10+SOC single point with band energies, 2 runs (14 atoms, 18 k-points): 8 s (bands at 14 k-points) and 33 s (with a search for the band edges over many further k-points) on 16 vCPUs.", "Together these used 32 vCPU-minutes."]}}